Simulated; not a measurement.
{"formula": "LaGeSi", "space_group": "Imma", "property": "electric field gradients and quadrupole couplings", "method": {"name": "r²SCAN", "program": "dft", "known_error": "In our tests on 74 crystals, 83 quadrupole couplings of various elements lay typically 10% from the measured ones, and within 25% four times in five, though small ones can be far off."}, "notes": ["The gradients are for atoms at rest. Vzz is the tensor's principal value of largest size. A coupling is the size of eQVzz/h, for the isotope's tabulated quadrupole moment Q (Stone, IAEA, INDC(NDS)-0833, 2021)."], "caution": "Some of these results are doubtful; see the notes after them.", "values": {"sites": {"La": {"Vzz_1e21_V_per_m2": 1.1, "asymmetry": 0.83, "Vzz_axis": "along a", "isotope": "139La", "quadrupole_coupling_size_MHz": 5.49, "highest_NQR_line_MHz": 1.09}, "Ge": {"Vzz_1e21_V_per_m2": -10.7, "asymmetry": 0.67, "isotope": "73Ge", "quadrupole_coupling_size_MHz": 50.8, "highest_NQR_line_MHz": 8.15}, "Si": {"Vzz_1e21_V_per_m2": -3.12, "asymmetry": 0.4}}}, "structure": {"cell": {"a": 4.327, "b": 4.47, "c": 14.213}, "sites": [["La", "4e", 0, 0.25, 0.1267], ["Ge", "4e", 0, 0.25, 0.5436], ["Si", "4e", 0, 0.25, 0.713]], "relaxed_in": "r²SCAN", "starting_structure": "a calculated one from the Open Quantum Materials Database"}, "ground_state": {"method": "r²SCAN", "program": "dft", "energy_above_hull_meV_per_atom": 17, "magnetic_order": "none"}, "notes_on_the_results": {"notes": ["At Ge and Si, a coarser mesh of k-points may change the gradient by up to a quarter, or by 0.04 × 10²¹ V/m² where it is small.", "Where the asymmetry is near 1, Vzz's sign and axis say little."]}, "run_times": {"this_property": ["r²SCAN single point with electric field gradients, 2 runs (6 atoms): 8 s (1,536 k-points) and 15 s (3,087 k-points) on 16 vCPUs (AMD EPYC)."]}}